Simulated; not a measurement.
{"formula": "Pb3ZrTi2O9", "space_group": "Pmm2", "property": "point defect", "of": {"defect": "Ti on Zr's site"}, "method": {"name": "DD-RSH-CAM supercell at one k-point, with the atoms held where r²SCAN left them after a search in PBEsol, and corrected for its size", "program": "Our DFT code for the hybrid's energies, with VASP 6.6.1 for the search and the defect's orbitals, our DFT code for the band gap and the permittivities, and pydefect 0.10.1 for the correction", "known_error": "This sort of defect wasn't checked systematically, but donors' levels deeper than 0.1 eV were 0.4 eV from measured ones on average, and anion vacancies' 0.2 eV. Those checks against measurement, and any on this hybrid's levels in the notes, took its energies from VASP, and weren't repeated with our DFT code's, which are used here."}, "notes": ["Charges from +2 to −2 were calculated, in a supercell of 90 atoms whose images lie 9.6 Å apart. There, at one mean-value k-point, away from Γ, VASP relaxed 17 defect structures with PBEsol, and then, with r²SCAN, the best at each charge that the defect held. A relaxation stops, often at its first step in the second functional, once it is predicted to gain under 4 meV more in the first or 8 meV in the second, and that gain is counted. One that runs out of steps may have up to 50 meV left. The size correction (after Kumagai and Oba) uses a static permittivity of 18 to 131 by axis.", "An electron that might trap itself beside it wasn't sought. This Ti has no valence electron left to give once the defect's charge is 0, so at +2 the further holes are on the host's atoms. Only the nearest neighbours are listed, so longer bonds may be left out.", "The remaining notes are on the crystal's structure and ground state.", "The gap in r²SCAN is typically 20 to 30% too narrow, by our tests."], "caution": "Some of these results are doubtful; see the notes after them.", "structure": {"cell": {"a": 3.965, "b": 11.792, "c": 4.367}, "sites": [["Pb", "1a", 0, 0, 0], ["Pb", "2g", 0, 0.3251, 0.0011], ["Zr", "1d", 0.5, 0.5, 0.5586], ["Ti", "2h", 0.5, 0.1622, 0.5511], ["O", "1b", 0, 0.5, 0.6613], ["O", "1c", 0.5, 0, 0.6529], ["O", "1d", 0.5, 0.5, 0.1114], ["O", "2g", 0, 0.1625, 0.6438], ["O", "2h", 0.5, 0.163, 0.1517], ["O", "2h", 0.5, 0.3231, 0.6486]], "relaxed_in": "r²SCAN", "starting_structure": "a calculated one from the Materials Project"}, "values": {"host_band_gap_eV": 3.95, "stable_charges": [2, 0], "transition_levels": [{"charges": "+2/0", "above_valence_band_eV": null, "below_conduction_band_eV": null}]}, "ground_state": {"method": "r²SCAN", "program": "our DFT code", "energy_above_hull_meV_per_atom": 23, "magnetic_order": "none"}, "notes_on_the_results": {"notes": ["VASP then ran DD-RSH-CAM on three of the defect's structures and on the perfect cell, with the atoms held. Those are the states that were stable in r²SCAN or might become so, with any other spin that lay lowest in PBEsol but that neither of the two could hold, and the hybrid hasn't tested any other charge. The valence-band top is the perfect cell's highest level, moved by r²SCAN's step from its k-point to the true top, and the gap of 3.9 eV is DD-RSH-CAM's by our DFT code. These values leave out spin–orbit coupling, which narrows the ground state's gap by 0.02 eV. DD-RSH-CAM's share of exact exchange falls from 100% at short range to 17% at long range, which is the inverse of the crystal's electronic permittivity, and is half way between at 0.3 Å. Where a band edge is made of d levels whose shell isn't full, DD-RSH-CAM's gap can be far too wide: by 1 to 3 eV in the monoxides from MnO to NiO (Liu et al., 2020, J. Phys.: Condens. Matter 32, 015502). In our tests it is 0.7 eV too wide in TiO₂, whose shell is empty, and in LiCoO₂, whose cobalt has no moment, it is 6.5 eV where HSE06 gives 4.2. Our DFT code then ran each of VASP's DD-RSH-CAM supercells again, with its own PAW files, starting from VASP's spins, and sought no other spin. The hybrid's energies and forces, the potentials for its size corrections and the perfect cell's levels are all our DFT code's. VASP's runs give only the shapes and heights of the defect's orbitals, which decide whether a state counts, and the atoms' shares of the spin.", "As the Fermi level rises through the gap, the defect's charge goes from +2 to 0. No negative state was found to be stable in the gap.", "Counting from the valence-band top, the study from r²SCAN's energies, in HSE06's gap of 3.4 eV, has no level in the gap. That study's figures are by VASP.", "At a charge of 0, it has 5 O at 1.76 to 2.05 Å, where Zr had 5 O at 1.95 to 2.12 Å. At a charge of +2, it has 5 O at 1.82 to 2.01 Å, where Zr had 5 O at 1.95 to 2.12 Å (of which 1 O is now 3.46 Å away), and lies 0.7 Å off the site, and one O atom has moved 1.3 Å away from the defect's site, and two O have formed a bond of 1.51 Å.", "At a charge of +2, DD-RSH-CAM leaves a force of 2.1 eV/Å, net of any in the perfect cell, on an atom, so that state might gain up to some tenths of an eV by relaxing.", "Where Ti has a partly filled d or f shell, its levels are less sure, since its structures and spins come from semilocal functionals, and a hybrid too can misplace such a shell. That near the valence-band top, and at so high a charge, (+2/0) may not lie in the gap at all, given the error of the correction for the cell's size.", "Another form of this crystal is 2 meV per atom lower, so this one may be unstable to a distortion that this supercell can't hold.", "With two or more holes, this defect may have a lower structure than the search found, since the atoms around it can then bond or move in more ways than were tried. So the values that this is likeliest to change aren't given, and the others are for the structures that were found."]}, "run_times": {"this_property": ["Our DFT code, r²SCAN DFPT permittivity and Born charges with their ground state (15 atoms, 72 k-points, further k-points of its own for the field's response): 16 s on 16 vCPUs (AMD EPYC).", "Our DFT code, RPA@r²SCAN dielectric matrix at one q-point with its ground state (15 atoms, 4 k-points, 852 empty bands, 150 eV screening cutoff): 36 s on 16 vCPUs (AMD EPYC).", "Our DFT code, DD-RSH-CAM single point (15 atoms, 50 k-points): 77 s on 16 vCPUs (AMD EPYC).", "Our DFT code, DD-RSH-CAM's screened stand-in single point with band energies (15 atoms, 50 k-points, bands at 5 k-points): 3.1 min on 16 vCPUs (AMD EPYC).", "Our DFT code, r²SCAN single point (15 atoms, 50 k-points): 11 s on 4 vCPUs (AMD EPYC).", "Our DFT code, HSE06 single point with band energies (15 atoms, 50 k-points, bands at 5 k-points): 1.9 min on 16 vCPUs (AMD EPYC).", "Our DFT code, r²SCAN single point with band energies (15 atoms, 96 k-points, bands at 4 k-points): 15 s on 4 vCPUs (AMD EPYC).", "Our DFT code, r²SCAN DFPT Γ-point phonons, permittivity and Born charges with their ground state (15 atoms, 72 k-points, further k-points of its own for the field's response): 53 s on 16 vCPUs (AMD EPYC).", "Our DFT code, r²SCAN DFPT Γ-point phonons with their ground state (15 atoms, 288 k-points): 2.2 min on 16 vCPUs (AMD EPYC).", "pydefect, finite-size charge corrections, 23 runs: 3 to 7 s each on 4 vCPUs, summing to 86 s.", "Our DFT code, DD-RSH-CAM single point of a supercell, 4 runs (90 atoms, 1 k-point): from 11 min to 60 min (spin-polarised) on 4 vCPUs (Intel Xeon), summing to 99 min.", "Its runs, timed or not, include those on the perfect crystal, and the semilocal search for the defect's structures."]}}